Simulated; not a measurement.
{"subject": "a clean grain boundary", "material": "Al (fcc)", "boundary": "Σ13 (111) twist boundary", "method": "Plane-wave PAW DFT in our DFT code, at 0 K, without vibrations or spin–orbit coupling. The cell is a periodic bicrystal of 169 atoms, with two equivalent boundaries about 15 Å apart. r²SCAN relaxed its atoms (to 0.01 eV/Å, from a shaken start in place of the program's test for saddles) and its third vector, with the other two held at r²SCAN's bulk lattice. The boundary's energy is the bicrystal's excess over the perfect crystal, on the same k-points in the plane. The work of separation is the energy to part one boundary into two faces in the same repeat, so it has no plastic work and no larger reconstruction. The faces are as the cut leaves them, and may keep part of the boundary. r²SCAN relaxed the faces on a coarser mesh, and their energy is on the bicrystal's. The values in PBEsol and RPBE are single points on r²SCAN's structures, scaled evenly to each method's own bulk volume. The bicrystal's mesh has 96 k-points, a Gaussian smearing of 0.15 eV is extrapolated to none, and the smooth cutoff's middle is 450 eV in r²SCAN, 450 eV in PBEsol and 450 eV in RPBE. The search for lower electronic states was on for these energies.", "search": "Potentials only proposed the structures. 1,625 trials, many with annealing, varied the grains' slide and the boundary's number of atoms, in one coincidence cell alone. Most ran on the learned potential NEP89, and the learned potential PET-MAD ranked the best. The first two searches, which were independent, ended on the same energy. r²SCAN relaxed 3 candidates, and this is the lowest that ended soundly, or the simplest within 0.003 J/m² plus 0.7% of it. The cut is the weakest that the potential found among 116 flat and wavy ones.", "lab_check": "This sort missed its lab check, of clean boundaries in metals. The median of three of our higher-energy boundaries stood for a polycrystal. The energies were measured hot, and ours are at 0 K. Works of separation are unchecked.", "our_tests": "These are of samples from all our crystals. Of 62 boundaries searched again, about three times as long and from other seeds, 4 fell by 3 to 5% in energy and no other by over 1%. In 30, grains 1.7 times as thick changed the energy by 1.3% on average (at most 6.5%), and the excess volume by 0.03 Å (10% of its mean). Relaxing 13 again, with no symmetry and the program's own tolerances and test for saddles, left 12 within 0.5%, while one grain of the other transformed. On six, VASP's r²SCAN was within 3% of our DFT code's in the work of separation, and in the energy within 4%, or 0.003 J/m² for a twin of 0.02.", "geometry": {"disorientation_deg": 27.8, "lower_grain's_directions": {"x": "[4-3-1]", "y": "[25-7]"}, "r²SCAN_lattice_constants_A": [3.995, 3.995, 3.995], "in_series": ["twist on (111), at 27.8° (the twist angle)"]}, "boundary_energy_J_m2": {"r²SCAN": 0.318, "PBEsol": 0.246, "RPBE": 0.22}, "work_of_separation_J_m2": {"r²SCAN": 1.52, "PBEsol": 1.68, "RPBE": 1.26}, "agreement": "The methods agree on the sign of the boundary's energy, and span 31% of r²SCAN's value. The methods agree on the sign of the work of separation, and span 28% of r²SCAN's value.", "r²SCAN_plain_faces": {"about": "r²SCAN relaxed the perfect crystal's slab, 14 Å thick or more and in its smallest repeat, at the flat cut on this plane that the potential found weakest. Where the grains' planes differ, it's the mean of their two slabs. The work to those faces is the work of that cleaving less the boundary's energy.", "work_of_cleaving_the_perfect_crystal_J_m2": 1.87, "work_of_separation_to_those_faces_J_m2": 1.55}, "r²SCAN_form": {"about": "A bond joins atoms within 3.41 Å. An atom is disturbed if its nearest shells, of twelve or more atoms, lie, as a root mean square, over a tenth of the shortest bond from their places in either grain. A hole's radius is the distance from its middle to the nearest nucleus. Counts are for one boundary.", "excess_volume_A3_per_A2": 0.18, "repeat_in_coincidence_cells": 1, "repeat's_area_A2": 89.8, "the_boundary's_plane_is": "no mirror or glide plane", "disturbed_atoms_per_nm2": 28.9, "net_bonds_missing_per_nm2": 7.8, "bonds_cut_in_separation_per_nm2": 35.6, "shortest_distances_A": {"bicrystal": {"Al–Al": 2.65}, "bulk": {"Al–Al": 2.82}}, "roomiest_hole's_radius_A": {"bicrystal": 2.04, "bulk": 2.0}}, "r²SCAN_sites": {"about": "The 12 most disturbed of the boundary's unlike sites, and then the bulk's.", "columns": ["element", "height_over_the_boundary_A", "in_each_repeat", "bonds", "shortest_bond_A", "mean_bond_A", "voronoi_volume_A3"], "rows": [["Al", 1.31, 2, 10, 2.65, 2.8, 16.7], ["Al", 1.25, 2, 12, 2.66, 2.88, 16.6], ["Al", 1.23, 2, 12, 2.68, 2.87, 16.5], ["Al", 1.24, 2, 12, 2.67, 2.87, 16.5], ["Al", 1.3, 2, 10, 2.65, 2.8, 16.7], ["Al", 1.29, 2, 11, 2.65, 2.85, 16.7], ["Al", 1.22, 2, 11, 2.74, 2.82, 16.4], ["Al", 1.22, 2, 12, 2.73, 2.87, 16.4], ["Al", 1.23, 2, 11, 2.7, 2.82, 16.5], ["Al", 1.2, 2, 12, 2.71, 2.86, 16.4], ["Al", 1.17, 2, 12, 2.78, 2.85, 16.4], ["Al", 1.19, 2, 12, 2.71, 2.86, 16.4], ["Al", "bulk", null, 12, 2.82, 2.82, 15.9]]}, "r²SCAN_structure": {"about": "The relaxed bicrystal, in Cartesian Å. One boundary lies at z = 15.17, and the other at about 1.", "cell": [[10.184, 0.0, 0.0], [5.092, 8.82, 0.0], [-4.984, 0.51, 30.341]], "atoms": ["Al 7.05 7.92 2.32", "Al 9.82 7.22 2.33", "Al 5.06 5.86 2.34", "Al 1.17 1.85 2.35", "Al 5.89 3.16 2.37", "Al 6.67 0.48 2.38", "Al 8.59 2.47 2.38", "Al 10.58 4.48 2.38", "Al 3.18 3.85 2.39", "Al 12.50 6.58 2.41", "Al 14.53 8.57 2.44", "Al 3.89 1.10 2.45", "Al 7.84 5.23 2.46", "Al 10.19 8.81 4.70", "Al 10.97 6.10 4.70", "Al 8.23 6.80 4.70", "Al 9.80 1.36 4.70", "Al 2.34 0.67 4.70", "Al 6.26 4.75 4.70", "Al 1.57 3.39 4.70", "Al 5.49 7.46 4.70", "Al 3.53 5.43 4.70", "Al 9.01 4.07 4.70", "Al 4.31 2.71 4.70", "Al 12.93 8.14 4.70", "Al 7.05 2.04 4.71", "Al 1.96 4.98 7.00", "Al 9.40 5.66 7.00", "Al 2.74 2.26 7.01", "Al 3.92 7.01 7.00", "Al 6.66 6.33 7.01", "Al 0.78 0.23 7.01", "Al 8.62 8.37 7.01", "Al 5.49 1.58 7.01", "Al 7.44 3.62 7.01", "Al 8.23 0.91 7.01", "Al 10.19 2.94 7.01", "Al 11.36 7.69 7.01", "Al 4.70 4.30 7.01", "Al 10.58 4.52 9.31", "Al 3.92 1.13 9.31", "Al 5.09 5.88 9.31", "Al 7.84 5.20 9.32", "Al 7.05 7.91 9.32", "Al 4.31 8.59 9.32", "Al 6.66 0.45 9.32", "Al 2.35 6.56 9.32", "Al 9.79 7.24 9.32", "Al 8.61 2.49 9.32", "Al 3.13 3.84 9.32", "Al 1.17 1.81 9.32", "Al 5.88 3.16 9.32", "Al 8.23 6.78 11.61", "Al 10.96 6.11 11.62", "Al 2.35 0.68 11.62", "Al 6.26 4.75 11.62", "Al 3.52 5.43 11.63", "Al 1.57 3.39 11.63", "Al -0.40 1.36 11.63", "Al 9.02 4.07 11.63", "Al 4.31 2.72 11.63", "Al 2.75 8.15 11.63", "Al 7.05 2.02 11.63", "Al 5.48 7.46 11.63", "Al 10.18 8.83 11.63", "Al 7.44 3.59 13.86", "Al 11.38 7.72 13.87", "Al 0.75 0.25 13.88", "Al 2.78 2.24 13.92", "Al 1.92 4.97 13.93", "Al 4.70 4.34 13.94", "Al 8.60 8.34 13.94", "Al 6.68 6.35 13.94", "Al 9.39 5.66 13.95", "Al 3.92 6.97 13.97", "Al 0.03 2.96 13.98", "Al 5.45 1.60 13.99", "Al 8.23 0.90 14.01", "Al 8.28 6.71 16.33", "Al 0.08 4.66 16.35", "Al 5.50 6.01 16.36", "Al 3.98 0.64 16.37", "Al -0.74 1.94 16.39", "Al 6.73 1.27 16.39", "Al 3.57 8.09 16.40", "Al 4.77 3.27 16.40", "Al 2.84 5.37 16.41", "Al 1.97 2.65 16.42", "Al 6.36 8.71 16.46", "Al 11.00 7.36 16.47", "Al 7.51 4.02 16.48", "Al 9.84 6.24 18.71", "Al 7.11 5.58 18.71", "Al 1.62 4.22 18.71", "Al 5.14 7.60 18.71", "Al -1.11 3.54 18.71", "Al 10.63 8.97 18.71", "Al 7.90 8.28 18.71", "Al 4.37 4.89 18.71", "Al 3.58 2.18 18.71", "Al 0.84 1.50 18.72", "Al 6.32 2.85 18.72", "Al 2.41 6.93 18.72", "Al -1.90 0.82 18.73", "Al 3.19 3.76 21.02", "Al 1.23 5.80 21.02", "Al 9.46 7.83 21.02", "Al 2.41 1.05 21.02", "Al 5.93 4.44 21.02", "Al 6.71 7.16 21.02", "Al 8.67 5.12 21.02", "Al 7.89 2.40 21.02", "Al -0.34 0.37 21.02", "Al 2.01 8.51 21.02", "Al 3.97 6.47 21.02", "Al 0.45 3.08 21.03", "Al 5.14 1.73 21.03", "Al 6.32 8.74 23.33", "Al 2.01 2.63 23.33", "Al 4.75 3.31 23.33", "Al 0.84 7.38 23.33", "Al 0.05 4.66 23.33", "Al 7.50 3.99 23.33", "Al 2.80 5.34 23.33", "Al 6.71 1.27 23.33", "Al 3.58 8.06 23.33", "Al 3.97 0.59 23.33", "Al 8.28 6.70 23.33", "Al 5.54 6.02 23.33", "Al -0.73 1.95 23.33", "Al 5.15 7.60 25.64", "Al 6.32 2.86 25.64", "Al -0.34 6.25 25.64", "Al -1.90 0.82 25.64", "Al 10.63 8.96 25.64", "Al 3.58 2.17 25.64", "Al 1.62 4.21 25.64", "Al 2.40 6.92 25.64", "Al -1.12 3.53 25.64", "Al 0.84 1.50 25.64", "Al 7.89 8.28 25.64", "Al 4.36 4.89 25.64", "Al 7.10 5.57 25.64", "Al 2.01 8.51 27.94", "Al 9.46 7.83 27.94", "Al 3.97 6.47 27.94", "Al -2.30 2.40 27.94", "Al 6.71 7.15 27.95", "Al 4.76 9.18 27.95", "Al 2.39 1.05 27.95", "Al 5.93 4.44 27.95", "Al 0.45 3.09 27.95", "Al 3.19 3.75 27.95", "Al -1.51 5.11 27.95", "Al 1.22 5.79 27.95", "Al 5.15 1.73 27.95", "Al 2.79 5.31 30.19", "Al -0.70 1.97 30.19", "Al 3.94 0.62 30.21", "Al 8.32 6.68 30.24", "Al -2.73 3.96 30.26", "Al 5.53 6.06 30.26", "Al -3.47 1.24 30.26", "Al 3.56 8.06 30.27", "Al 0.85 7.39 30.27", "Al 6.32 8.69 30.30", "Al 4.79 3.32 30.30", "Al 0.02 4.67 30.32", "Al 2.02 2.62 30.33"]}, "run_times": ["search for the boundary's low forms, on the learned potential NEP89 (in LAMMPS) and the learned potential PET-MAD, 2 runs: 641 to 731 s each on 16 vCPUs (AMD EPYC).", "r²SCAN relaxation of the bulk, in our DFT code (1 atoms): 8 s on 16 vCPUs (AMD EPYC).", "r²SCAN relaxation of one form of the boundary, with single points of it and of the perfect crystal, in our DFT code, 3 runs (156 to 169 atoms): 410 to 1,133 s each on 32 vCPUs (AMD EPYC 9755).", "r²SCAN single points of the bicrystal and the perfect crystal, in our DFT code (169 atoms): 778 s on 32 vCPUs (AMD EPYC 9755).", "search for the weakest cut, on the learned potential PET-MAD (169 atoms): 166 s on 16 vCPUs (Intel Xeon).", "r²SCAN relaxation and single point of the cleaved cell, in our DFT code (169 atoms): 457 s on 32 vCPUs (AMD EPYC).", "PBEsol relaxation of the bulk, in our DFT code (1 atoms): 8 s on 16 vCPUs (AMD EPYC).", "PBEsol single points of the bicrystal and the perfect crystal, in our DFT code (169 atoms): 513 s on 32 vCPUs (Intel Xeon).", "PBEsol single point of the cleaved cell, in our DFT code (169 atoms): 320 s on 32 vCPUs (Intel Xeon).", "RPBE relaxation of the bulk, in our DFT code (1 atoms): 9 s on 16 vCPUs (AMD EPYC).", "RPBE single points of the bicrystal and the perfect crystal, in our DFT code (169 atoms): 701 s on 32 vCPUs (AMD EPYC 9755).", "RPBE single point of the cleaved cell, in our DFT code (169 atoms): 315 s on 32 vCPUs (Intel Xeon).", "search for the perfect crystal's weakest flat cut, on the learned potential PET-MAD (7 atoms): 20 s on 8 vCPUs (AMD EPYC).", "r²SCAN relaxation and single point of the cleaved cell, in our DFT code (7 atoms): 38 s on 8 vCPUs (Intel Xeon)."]}